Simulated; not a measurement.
{"formula": "Zr6O2N", "space_group": "Pnnm", "property": "orbital make-up of the electronic states", "method": {"name": "r²SCAN, with Löwdin's projections of the states", "program": "our DFT code", "known_error": "In our tests on 61 crystals, our DFT code and VASP agreed within 0.05 eV on a centre and 1 point on a share nine times in ten, but another choice of orbitals often changes a share by 10 to 60% of itself, and typically moves a centre by 0.1 eV, or by 0.3 for an early metal's d and 0.7 for a metal's p."}, "notes": ["Our DFT code projects the states on free atoms' orbitals, made orthogonal by Löwdin's method, and our own script averages over energy, so counts and shares are approximate.", "A shell's centre is the mean energy of the middle 80% of its filled states, over all its element's atoms, and its marks are the means around their 10% and 90% points. Its count includes its share of the bonds, so a formally empty shell has one too.", "What a shell has below the lowest energy that is counted, as in the 2s bands of N, O and F, is left out, so its count can be short.", "Energies are from the Fermi level, and states are counted down to −12 eV. A shell may have gaps between its marks, so its centre is a mean and needn't be a level. Weight in a distant band can pull a mark far out, and the centre too.", "Densities of states are of both spins, and are converged to about 5%, except beside narrow peaks and in dips. Those at the Fermi level are averaged over about 0.1 eV, so beside a steep edge they take in its tail.", "The rest of the states lies in shells that aren't named, such as most elements' outer s, or in no orbital, as between the atoms. Most metals' empty p shells aren't projected on, so their neighbours' counts and shares take in part of that weight."], "structure": {"cell": {"a": 5.187, "b": 5.664, "c": 9.808}, "sites": [["Zr", "4g", 0.2556, 0.1751, 0], ["Zr", "8h", 0.2484, 0.6602, 0.168], ["O", "4e", 0, 0, 0.161], ["N", "2c", 0, 0.5, 0]], "relaxed_in": "r²SCAN", "starting_structure": "a calculated one from the Alexandria database"}, "values": {"filled_shells": {"Zr 4d": {"electrons_per_atom": 2.8, "centre_eV": -1.86, "lower_mark_eV": -6.2, "upper_mark_eV": -0.3}, "O 2p": {"electrons_per_atom": 4.8, "centre_eV": -6.77, "lower_mark_eV": -7.3, "upper_mark_eV": -5.4}, "N 2p": {"electrons_per_atom": 4.1, "centre_eV": -4.89, "lower_mark_eV": -5.3, "upper_mark_eV": -3.3}}, "states_at_the_fermi_level_per_eV_per_atom": 0.5, "mean_states_per_eV_per_atom_in_ranges_from_the_fermi_level": {"−1.5 to 0 eV": 0.84, "−0.3 to 0 eV": 0.65, "0 to 0.3 eV": 0.38, "0 to 1.5 eV": 0.41}, "shares_at_the_fermi_level_percent": {"Zr 4d": 83, "O 2p": 3, "N 2p": 2, "the rest": 13}, "states_at_the_fermi_level_per_eV_per_atom_of_its_element": {"Zr 4d": 0.62, "O 2p": 0.056, "N 2p": 0.081}}, "ground_state": {"method": "r²SCAN", "program": "our DFT code", "energy_above_hull_meV_per_atom": 20, "magnetic_order": "none"}, "notes_on_the_results": {"notes": ["Within 1.5 eV of the Fermi level the density of states, per eV and atom and averaged over about 0.1 eV, is highest (0.99) at −1.00 eV. It stays above half of that from −1.98 to +0.03 eV. Within 1.5 eV of the Fermi level it is lowest (0.27) at +0.50 eV."]}, "run_times": {"this_property": ["Our DFT code, r²SCAN single point with density of states (18 atoms, 196 k-points, 1,092-point k-mesh for the density of states): 39 s on 16 vCPUs (AMD EPYC)."]}}